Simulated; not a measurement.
{"formula": "Sr2ZnBi5", "space_group": "I4mm", "property": "relaxed structure and formation energy", "method": {"name": "r²SCAN+rVV10", "program": "dft"}, "notes": ["The values with spin–orbit coupling rest on a further run, with no atom moved. All the others leave it out.", "The hull is built from a list of measured and predicted phases of these elements, in the same method. Most of those were relaxed by a learned potential and then loosely by DFT, which in a few left the potential's cell as it was.", "Without spin–orbit coupling, which lowers free atoms of Tl, Pb, Bi and Po, the cohesive energy is too high.", "The states at the Fermi level are averaged over about 0.1 eV.", "A label such as Bi1 counts that element's sites, in the structure's order.", "The formation energy is relative to fcc Sr (ferromagnetic in r²SCAN+rVV10, unlike the real metal; the moments lower that metal by about 8 meV per Sr atom), hcp Zn and rhombohedral Bi.", "Our list of phases has no other structure of this formula, so none was compared."], "values": {"formation_energy_eV_per_atom": -0.429, "energy_above_hull_meV_per_atom": 124, "cohesive_energy_eV_per_atom": 2.72, "band_gap_eV": 0.0, "states_at_fermi_level_per_eV_per_atom": 0.52, "unenhanced_sommerfeld_coefficient_mJ_per_K2_per_mol_of_atoms": 1.22, "density_g_per_cm3": 8.61, "volume_Å3_per_atom": 31.0, "magnetic_order": "none", "formation_energy_with_spin_orbit_eV_per_atom": -0.427, "band_gap_with_spin_orbit_eV": 0.0, "states_at_fermi_level_with_spin_orbit_per_eV_per_atom": 0.57, "dimensions_of_bonding": 3, "is_polar": true, "nearest_neighbours_Å": {"Zn–Bi": 2.95, "Bi–Bi": 3.44, "Sr–Bi": 3.51}, "neighbours": {"Sr": "10 Bi (8 at 3.51 and 2 at 3.56 Å) and 2 Zn at 3.71 Å [distorted cuboctahedron]", "Zn": "4 Bi at 2.95 Å and 4 Sr at 3.71 Å", "Bi1": "8 Bi at 3.51 Å and 4 Sr at 3.56 Å", "Bi2": "1 Zn at 2.95 Å, 4 Bi (2 at 3.44 and 2 at 3.51 Å) and 4 Sr at 3.51 Å"}, "lowest_mixture_of_other_formulas": [{"formula": "SrBi2", "space_group": "P2_1/m", "share_of_atoms": 0.721, "formation_energy_eV_per_atom": -0.726, "structure_is_by_analogy": true}, {"formula": "Bi", "share_of_atoms": 0.145}, {"formula": "Sr4Zn51", "space_group": "R-3", "share_of_atoms": 0.135, "formation_energy_eV_per_atom": -0.218, "structure_is_from": "the Materials Project"}], "energy_above_that_mixture_meV_per_atom": 124}, "structure": {"cell": {"a": 7.119, "c": 9.786}, "sites": [["Sr", "4b", 0, 0.5, 0], ["Zn", "2a", 0, 0, 0.107], ["Bi", "2a", 0, 0, 0.4904], ["Bi", "8c", 0.2414, 0.2414, 0.7497]], "relaxed_in": "r²SCAN+rVV10", "before_relaxation": {"source": "a calculated one from the Alexandria database", "space_group": "I4mm", "cell": {"a": 7.273, "c": 9.854}, "sites": [["Sr", "4b", 0, 0.5, 0], ["Zn", "2a", 0, 0, 0.1206], ["Bi", "2a", 0, 0, 0.4866], ["Bi", "8c", 0.2385, 0.2385, 0.7492]]}}, "notes_on_the_results": {"notes": ["DFT reaches this structure both by itself and after a learned potential has taken the relaxation's first steps. No distortion of lower symmetry was looked for, except any that an order of spins or orbitals brings, so the crystal may be unstable against one.", "No moments survive from a start with parallel spins."], "on_the_method": {"known_error": "On compounds with a large volume per atom in our tests, it missed measured formation enthalpies by 0.06 eV per atom and volumes by 1.7% on average. Its competing phases and elements may have used any of our builds. Put on one zero, their energies agreed within 0.13 meV per atom in nine of ten, but about one magnetic run in fifty ended in another state."}}, "run_times": {"relaxation_and_ground_state": ["The learned potential PET-MAD, first guess at the structure, which DFT may not use (8 atoms): 12 s on 4 vCPUs (AMD EPYC).", "r²SCAN+rVV10 single point, 5 runs (8 atoms): from 12 s (5×5×5 k-mesh, light settings) to 22 s (7×7×7 k-mesh) on 4 vCPUs (Intel Xeon), summing to 89 s.", "r²SCAN+rVV10 relaxation, 3 runs (8 atoms): from 13 s (7×7×7 k-mesh, 5 steps) to 15 s (144 k-points, 8 steps) on 16 vCPUs (AMD EPYC), summing to 42 s.", "r²SCAN+rVV10 relaxation (8 atoms, 75 k-points, 4 steps): 15 s on 4 vCPUs (Intel Xeon).", "r²SCAN+rVV10 single point with band energies (8 atoms, 192 k-points, bands at 106 k-points): 12 s on 16 vCPUs (AMD EPYC).", "r²SCAN+rVV10 single point with density of states (8 atoms, 75 k-points, 600-point k-mesh for the density of states): 30 s on 4 vCPUs (Intel Xeon).", "r²SCAN+rVV10+SOC single point with density of states (8 atoms, 75 k-points, 600-point k-mesh for the density of states): 21 s on 16 vCPUs (AMD EPYC).", "Together these used 30 vCPU-minutes."]}}